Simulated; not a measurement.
{"formula": "W3MoSe2S6", "space_group": "P3m1", "property": "lattice thermal conductivity", "of": {"temperature_K": 300}, "method": {"name": "the phonons' Boltzmann equation with three-phonon, four-phonon and isotope scattering, and wave-like tunnelling between branches, on forces from r²SCAN+rVV10", "program": "The DFT code, phono3py 4.13 and FourPhonon 1.3, with our own scripts for the force constants", "known_error": "In our test of r²SCAN+rVV10 near 300 K on 14 crystals of layers or chains, and none of molecules, it was typically a factor of 1.4 from the measured value, and mostly too high."}, "notes": ["W and Mo are ordered here on sites with like surroundings, over which a real sample may mix them at random. The conductivity is the ordered model's. Scattering by disorder is left out, so the disordered alloy's may be several times lower, above all where it mixes unlike masses.", "The conductivity is a mean over directions, for the perfect lattice as it is at 0 K, whether or not that survives to this temperature.", "The force constants were fitted to the forces in 118 randomly displaced supercells, with Born charges found by perturbation theory with r²SCAN.", "Across weak bonds the value is the least sure: in three layered crystals, other random supercells moved it by 11 to 24%, and the ratio of the best direction to the worst by up to 37%.", "The strongest bonds set the cubic forces' share, which says little of a loosely held atom.", "The carriers' medians are weighted by the heat that each mode carries, and that of the free path needn't be the product of the other two. These medians follow whichever modes still carry the heat, so more scattering can raise them.", "The carriers' speed along a direction is only its part that way, and the figures that name no direction are of the mean.", "Branches are counted from the lowest at each wavevector.", "The phonons' mesh has 675 wavevectors, and a listed mode's share of the heat is that of all its equivalent wavevectors together. The modes nearest Γ also stand for the longer waves that the mesh misses, so their shares, and those of the lowest frequencies, depend on the mesh.", "The grains' walls are taken to scatter every phonon. The values by axis within one grain include tunnelling.", "An element's sites are numbered in the order in which the structure lists them.", "Wavevectors q are in the reciprocal axes of the conventional cell.", "The values leave out spin–orbit coupling.", "The remaining notes are on the crystal's structure and ground state.", "With spin–orbit coupling a gap in r²SCAN+rVV10 is usually too narrow, so it needn't be nearer the real one than the gap without."], "caution": "Some of these results are doubtful; see the notes after them.", "structure": {"cell": {"a": 3.202, "c": 25.288}, "sites": [["W", "1a", 0, 0, 0], ["W", "1a", 0, 0, 0.4993], ["W", "1b", "1/3", "2/3", 0.7454], ["Mo", "1b", "1/3", "2/3", 0.2539], ["Se", "1b", "1/3", "2/3", 0.0673], ["Se", "1b", "1/3", "2/3", 0.9327], ["S", "1a", 0, 0, 0.1927], ["S", "1a", 0, 0, 0.315], ["S", "1a", 0, 0, 0.684], ["S", "1a", 0, 0, 0.8068], ["S", "1b", "1/3", "2/3", 0.438], ["S", "1b", "1/3", "2/3", 0.5607]], "relaxed_in": "r²SCAN+rVV10", "starting_structure": "a calculated one from the Alexandria database"}, "values": {"conductivity_W_per_m_K": 85, "conductivity_by_axis_W_per_m_K": {"a": 130, "b": 130, "c": 0.85}, "isotopically_pure_conductivity_W_per_m_K": 110, "conductivity_in_100_nm_grains_W_per_m_K": 25, "conductivity_by_axis_within_one_100_nm_grain_W_per_m_K": {"a": 38, "b": 38, "c": 0.28}, "frequency_below_which_heat_is_carried_in_100_nm_grains_cm-1": {"50%": 109, "90%": 162}, "percent_of_heat_by_the_lowest_three_branches_in_100_nm_grains": 23, "lattice_thermal_diffusivity_mm2_per_s": 45, "isochoric_heat_capacity_MJ_per_m3_K": 1.91, "heat_carriers": {"median_free_path_nm": 290, "median_speed_km_per_s": 2.9, "median_lifetime_ps": 57, "percent_of_heat_capacity_that_carries_half_the_heat": 5.4}, "heat_carriers_along_the_best_direction": {"median_speed_km_per_s": 2.5, "median_lifetime_ps": 57, "percent_of_heat_capacity_that_carries_half_the_heat": 3.4}, "heat_carriers_along_the_worst_direction": {"median_speed_km_per_s": 1.4, "median_lifetime_ps": 180, "percent_of_heat_capacity_that_carries_half_the_heat": 0.03}, "frequency_below_which_heat_is_carried_cm-1": {"50%": 98, "90%": 145}, "percent_of_heat_by_frequency_cm-1": {"0 to 60": 19, "60 to 80": 15, "80 to 100": 16, "100 to 120": 20, "120 to 140": 18, "140 to 160": 7, "over 160": 5}, "percent_of_heat_by_branch": {"1": 5, "2": 7, "3": 9, "4": 8, "5": 7, "6": 10, "7 to 36": 55}, "modes_that_carry_the_most_heat": [{"branch": 11, "at": "q = (1/15, 1/15, 1/3)", "equivalent_wavevectors": 12, "frequency_cm-1": 78, "speed_km_per_s": 4.6, "lifetime_ps": 66, "percent_of_heat": 1.1}, {"branch": 10, "at": "q = (1/15, 1/15, 1/3)", "equivalent_wavevectors": 12, "frequency_cm-1": 76, "speed_km_per_s": 4.7, "lifetime_ps": 57, "percent_of_heat": 1.0}, {"branch": 10, "at": "q = (1/15, 2/15, 1/3)", "equivalent_wavevectors": 12, "frequency_cm-1": 108, "speed_km_per_s": 3.9, "lifetime_ps": 78, "percent_of_heat": 0.8}, {"branch": 10, "at": "q = (2/15, 1/15, 1/3)", "equivalent_wavevectors": 12, "frequency_cm-1": 108, "speed_km_per_s": 3.9, "lifetime_ps": 78, "percent_of_heat": 0.8}, {"branch": 10, "at": "q = (2/15, 1/15, 0)", "equivalent_wavevectors": 12, "frequency_cm-1": 108, "speed_km_per_s": 3.9, "lifetime_ps": 77, "percent_of_heat": 0.8}, {"branch": 8, "at": "q = (1/15, 0, 0)", "equivalent_wavevectors": 6, "frequency_cm-1": 42, "speed_km_per_s": 4.3, "lifetime_ps": 84, "percent_of_heat": 0.8}, {"branch": 11, "at": "q = (1/15, 2/15, 1/3)", "equivalent_wavevectors": 12, "frequency_cm-1": 109, "speed_km_per_s": 3.8, "lifetime_ps": 72, "percent_of_heat": 0.8}, {"branch": 11, "at": "q = (2/15, 1/15, 0)", "equivalent_wavevectors": 12, "frequency_cm-1": 109, "speed_km_per_s": 3.8, "lifetime_ps": 72, "percent_of_heat": 0.8}], "heat_capacity_weighted_anharmonic_linewidth_percent_of_frequency": 0.17, "cubic_forces_at_classical_thermal_displacements_percent_of_harmonic": 12, "four_phonon_percent_of_heat_carrying_phonons_scattering": 3, "tunnelling_percent_of_conductivity": 0}, "ground_state": {"method": "r²SCAN+rVV10", "program": "dft", "energy_above_hull_meV_per_atom": 26, "magnetic_order": "none"}, "notes_on_the_results": {"notes": ["The conductivity would be 6% higher without four-phonon scattering, and 34% lower in the relaxation-time approximation.", "Our own correction for the longest sound waves, which phono3py's mesh samples poorly, gives 2% of the conductivity.", "By the fitted force constants, the lowest optical mode at Γ is 16 cm⁻¹, moving the atoms mostly perpendicular to c, with 64% of its kinetic energy on W (35% on W2 and 28% on W1), 24% on Se (12% on Se1 and 12% on Se2) and 13% on S; and the lowest mode of the waves that double the cell, at A, is 9 cm⁻¹, moving the atoms mostly perpendicular to c, with 58% of its kinetic energy on W (32% on W1 and 24% on W3), 27% on Se (14% on Se2 and 13% on Se1) and 12% on S. Under 40 cm⁻¹ the fit can be off by tens of cm⁻¹, and can hide a weak instability. A mode can be low because its atoms are heavy, so these shares needn't show which atom is held most loosely.", "In its harmonic spectrum, by frozen waves, a mode at Γ or on the zone's boundary is too soft, beside the calculation's noise, to be sure of its frequency or that it's real.", "The remaining notes are on the crystal's structure and ground state.", "At its size, the gap in r²SCAN+rVV10 is typically 20 to 40% too narrow, by our tests, and can be under half the real one."]}, "run_times": {"this_property": ["Drawing of randomly displaced supercells: 2 s on 4 vCPUs (Intel Xeon).", "r²SCAN+rVV10 single point, 122 runs: from 7 s (36 atoms, 10 k-points) to 27 s (60 atoms, 6 k-points) on 16 vCPUs, summing to 26 min.", "r²SCAN DFPT permittivity and Born charges with their ground state (12 atoms, 144 k-points, further k-points of its own for the field's response): 23 s on 16 vCPUs (AMD EPYC).", "phono3py and FourPhonon, phonon Boltzmann transport with three-phonon scattering and randomly sampled four-phonon processes, after a fit of force constants to given forces (12 atoms, 675 three-phonon q-points): 6.5 min on 16 vCPUs (AMD EPYC).", "Together these used 8.8 vCPU-hours."]}}